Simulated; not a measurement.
{"material": "monolayer MoSi₂N₄ on Fe(100)", "family": "contacts to monolayer semiconductors", "design": {"channel": "MoSi2N4", "contact": "Fe", "face": "(100)"}, "method": "r²SCAN+rVV10 with PAW at 420 eV and 0.1 eV of Gaussian smearing relaxes one sheet on a slab at least 6.5 Å thick, from a structure that the learned potential PET-MAD has chosen and relaxed. A metal's values are the mean of two thicknesses. The free sheet's band edges are HSE06's, with spin–orbit shifts from r²SCAN in VASP.", "check_against_measurements": {"summary": "Against published spectra of 18 monolayers on clean conductors (such as those of Bruix et al.), hole barriers were 0.20 eV off (root mean square, and 0.64 at worst), and the change from one channel to another 0.13 eV off, while three monolayer transistors' electron barriers (Xing et al. and Liu et al.) were 0.16 to 0.63 eV under the calculated ones. The change from one contact to another is much less sure: in those spectra it was 0.23 eV off, no better than predicting no change (0.20), and in devices, mostly of thicker flakes that were calculated as one sheet, it was 0.34 eV off against 0.42, a gain that rests on one laboratory's series, with only 5 of 14 large calculated changes measured at half their size or more. One more measured contact gave no result, as its relaxation didn't settle. A later comparison, with one spectrum each of MoSSe, WSSe, PtTe₂, phosphorene, arsenene and PbI₂ (such as that of Sakano et al.), was worse: their hole barriers were 0.38 eV off (0.73 for phosphorene), and a change of channel 0.41 eV, against 0.73 for predicting none. Beyond those, only the dichalcogenides of Mo and W, PtSe₂, InSe and GaSe were compared. The other properties, the metallic compounds and most of the other contacts weren't.", "properties": {"electron barrier": {"bar": "missed, with an error of 0.23 eV in a change of contact in spectra, against 0.20 for predicting no change, though it met the bar in devices and, over all the spectra, for a change of channel", "least_change_taken_as_resolved": "0.45 eV"}, "hole barrier": {"bar": "missed, with an error of 0.23 eV in a change of contact in spectra, against 0.20 for predicting no change, though it met the bar in devices and, over all the spectra, for a change of channel", "least_change_taken_as_resolved": "0.45 eV"}}, "failed": {"a barrier's change between two contacts, against spectra": "an error in a change of 0.23 eV, against a bar of 0.40 and 0.20 for predicting no change, though it beat that against devices"}}, "no_result": "The atoms were still rearranging after 40 steps of relaxation.", "run_times": ["starting structure from the learned potential PET-MAD, 2 runs (98 to 105 atoms): 114 to 149 s each on 16 vCPUs (AMD EPYC, Intel Xeon).", "r²SCAN+rVV10 relaxation in our DFT code, 5 runs (98 to 105 atoms): 4,548 to 5,850 s each on 60 vCPUs (AMD EPYC, Intel Xeon).", "r²SCAN+rVV10 single points on the whole and its two parts in our DFT code (105 atoms): 2,874 s on 60 vCPUs (Intel Xeon).", "r²SCAN+rVV10 single point in our DFT code (105 atoms): 5,209 s on 60 vCPUs (Intel Xeon)."]}